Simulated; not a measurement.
{"formula": "Zr4Cu2In5", "space_group": "P2/m", "property": "orbital make-up of the electronic states", "method": {"name": "r²SCAN, with Löwdin's projections of the states", "program": "our DFT code", "known_error": "In our tests on 61 crystals, our DFT code and VASP agreed within 0.05 eV on a centre and 1 point on a share nine times in ten, but another choice of orbitals often changes a share by 10 to 60% of itself, and typically moves a centre by 0.1 eV, or by 0.3 for an early metal's d and 0.7 for a metal's p."}, "notes": ["Our DFT code projects the states on free atoms' orbitals, made orthogonal by Löwdin's method, and our own script averages over energy, so counts and shares are approximate.", "A shell's centre is the mean energy of the middle 80% of its filled states, over all its element's atoms, and its marks are the means around their 10% and 90% points. Its count includes its share of the bonds, so a formally empty shell has one too.", "Energies are from the Fermi level, and states are counted down to −12 eV, or −17 for Zr 4d, In 5s and In 5p. A shell may have gaps between its marks, so its centre is a mean and needn't be a level. Weight in a distant band can pull a mark far out, and the centre too.", "Densities of states are of both spins, and are converged to about 5%, except beside narrow peaks and in dips. Those at the Fermi level are averaged over about 0.1 eV, so beside a steep edge they take in its tail.", "The rest of the states lies in shells that aren't named, such as most elements' outer s, or in no orbital, as between the atoms. Most metals' empty p shells aren't projected on, so their neighbours' counts and shares take in part of that weight.", "These states are calculated without spin–orbit coupling, which would split In 5p."], "structure": {"cell": {"a": 7.483, "b": 3.214, "c": 9.38, "beta": 94.53}, "sites": [["Zr", "2m", 0.2686, 0, 0.5573], ["Zr", "2m", 0.3252, 0, 0.1377], ["Cu", "2n", 0.4349, 0.5, 0.3699], ["In", "1b", 0, 0.5, 0], ["In", "2n", 0.0506, 0.5, 0.3201], ["In", "2n", 0.3271, 0.5, 0.8461]], "relaxed_in": "r²SCAN", "starting_structure": "a calculated one from the Alexandria database"}, "values": {"filled_shells": {"Zr 4d": {"electrons_per_atom": 3.2, "centre_eV": -1.75, "lower_mark_eV": -4.9, "upper_mark_eV": -0.2}, "Cu 3d": {"electrons_per_atom": 9.6, "centre_eV": -3.46, "lower_mark_eV": -4.1, "upper_mark_eV": -2.6}, "In 5s": {"electrons_per_atom": 1.1, "centre_eV": -5.85, "lower_mark_eV": -8.4, "upper_mark_eV": -2.5}, "In 5p": {"electrons_per_atom": 2.2, "centre_eV": -2.79, "lower_mark_eV": -6.7, "upper_mark_eV": -0.6}}, "states_at_the_fermi_level_per_eV_per_atom": 0.68, "mean_states_per_eV_per_atom_in_ranges_from_the_fermi_level": {"−1.5 to 0 eV": 0.71, "−0.3 to 0 eV": 0.83, "0 to 0.3 eV": 0.5, "0 to 1.5 eV": 0.46}, "shares_at_the_fermi_level_percent": {"Zr 4d": 67, "In 5p": 19, "Cu 3d": 6, "In 5s": 2, "the rest": 6}, "states_at_the_fermi_level_per_eV_per_atom_of_its_element": {"Zr 4d": 1.25, "Cu 3d": 0.23, "In 5s": 0.029, "In 5p": 0.28}}, "ground_state": {"method": "r²SCAN", "program": "our DFT code", "energy_above_hull_meV_per_atom": 35, "magnetic_order": "none"}, "notes_on_the_results": {"notes": ["Within 1.5 eV of the Fermi level the density of states, per eV and atom and averaged over about 0.1 eV, is highest (0.89) at −0.35 eV. It stays above half of that from −2.68 to +0.23 eV, which reaches beyond those 1.5 eV. Within 1.5 eV of the Fermi level it is lowest (0.23) at +0.45 eV."]}, "run_times": {"this_property": ["Our DFT code, r²SCAN single point with density of states (11 atoms, 220 k-points, 1,260-point k-mesh for the density of states): 39 s on 16 vCPUs (AMD EPYC)."]}}